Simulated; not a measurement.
{"formula": "V6RhGa", "space_group": "Pm-3", "property": "relaxed structure and formation energy", "method": {"name": "r²SCAN", "program": "dft", "known_error": "On alloys and other crystals with few anions or none in our tests, it missed measured formation enthalpies by 0.05 eV per atom and volumes by 1.5% on average. Its competing phases and elements may have used any of our builds. Put on one zero, their energies agreed within 0.13 meV per atom in nine of ten, but about one magnetic run in fifty ended in another state."}, "notes": ["A learned potential took the relaxation's first steps, and DFT finished it. No distortion of lower symmetry was looked for, except any that an order of spins or orbitals brings, so the crystal may be unstable against one.", "The hull is built from a list of measured and predicted phases of these elements, in the same method. Most of those were relaxed by a learned potential and then loosely by DFT, which in a few left the potential's cell as it was.", "In our tests the cohesive energies of 22 transition metals missed by 0.4 eV per atom on average, and a compound carries its elements' errors in proportion.", "The states at the Fermi level are averaged over about 0.1 eV.", "The formation energy is relative to bcc V, fcc Rh and α-Ga.", "Our list of phases has no other structure of this formula, so none was compared."], "values": {"formation_energy_eV_per_atom": -0.306, "energy_above_hull_meV_per_atom": 15, "cohesive_energy_eV_per_atom": 4.84, "band_gap_eV": 0.0, "states_at_fermi_level_per_eV_per_atom": 0.99, "unenhanced_sommerfeld_coefficient_mJ_per_K2_per_mol_of_atoms": 2.33, "density_g_per_cm3": 7.43, "volume_Å3_per_atom": 13.36, "magnetic_order": "none", "dimensions_of_bonding": 3, "is_polar": false, "nearest_neighbours_Å": {"V–V": 2.35, "V–Rh": 2.65, "V–Ga": 2.66}, "neighbours": {"V": "10 V (1 at 2.35, 1 at 2.40 and 8 at 2.91 Å), 2 Rh at 2.65 Å and 2 Ga at 2.66 Å", "Rh": "12 V at 2.65 Å [icosahedron]", "Ga": "12 V at 2.66 Å [icosahedron]"}, "lowest_mixture_of_other_formulas": [{"formula": "V3Ga", "space_group": "Fm-3m", "share_of_atoms": 0.5, "formation_energy_eV_per_atom": -0.278, "structure_is_from": "our own calculations"}, {"formula": "V3Rh", "space_group": "Pm-3n", "share_of_atoms": 0.5, "formation_energy_eV_per_atom": -0.365, "structure_is_from": "the Materials Project"}], "energy_above_that_mixture_meV_per_atom": 15}, "structure": {"cell": {"a": 4.746}, "sites": [["V", "6f", 0.2474, 0, 0.5], ["Rh", "1a", 0, 0, 0], ["Ga", "1b", 0.5, 0.5, 0.5]], "relaxed_in": "r²SCAN", "before_relaxation": {"source": "a calculated one, made by putting other elements into a structure from the Materials Project or the Crystallography Open Database and relaxing it with the learned potential PET-OMat", "space_group": "Pm-3", "cell": {"a": 4.78}, "sites": [["V", "6f", 0.2478, 0, 0.5], ["Rh", "1a", 0, 0, 0], ["Ga", "1b", 0.5, 0.5, 0.5]]}}, "notes_on_the_results": {"notes": ["The relaxed crystal is itself among the listed phases, one from OQMD.", "No lower state came from starting with parallel or opposed spins."]}, "run_times": {"relaxation_and_ground_state": ["The learned potential PET-OMat, first guess at the structure, which DFT may not use (8 atoms): 7 s on 4 vCPUs (AMD EPYC).", "r²SCAN single point, 8 runs (8 atoms): from 8 s (432 k-points, light settings) to 41 s (432 k-points, spin-polarised, light settings) on 4 vCPUs (AMD EPYC), summing to 2.1 min.", "r²SCAN single point, 3 runs (16 atoms, spin-polarised, light settings): from 14 s (6×6×6 k-mesh) to 22 s (216 k-points) on 16 vCPUs (AMD EPYC), summing to 52 s.", "r²SCAN relaxation (8 atoms, 432 k-points, 6 steps): 15 s on 4 vCPUs (AMD EPYC).", "r²SCAN single point with band energies (8 atoms, 432 k-points, bands at 121 k-points): 18 s on 4 vCPUs (AMD EPYC).", "Together these used 25 vCPU-minutes."]}}